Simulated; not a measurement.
{"formula": "BaNbS3", "space_group": "Pm-3m", "property": "optical response and colour of a metal", "method": {"name": "r²SCAN", "program": "dft", "known_error": "In our tests on 21 metals, its reflectance near 633 nm missed the measured one by 4 percentage points in the median, but by 19 to 28 in copper, TiN and AuAl₂, and in an earlier test by 38 in VN."}, "notes": ["The spectrum is that of independent particles, without local fields or spin–orbit coupling. The free electrons' damping isn't calculated, but taken as 0.1 eV. The transitions between bands are smeared by 0.1 eV, and their lifetimes, which would smooth peaks and dips, are left out.", "A reflectance is a flat surface's at normal incidence, and the colour is that of its mirror reflection in daylight. They and ε are means over polarisations. The film is free-standing and has that mean ε, and the sunlight is AM1.5G. The sphere is far smaller than the wavelength, and a value for a range is a mean over photon energy.", "These are the figures of the magnetic order that is given, and can change much with that order. The plasma energy and colour can be far off if the moments are false.", "The lowest plasmon is taken as the first energy at which ε₁ rises through zero with an ε₂ under 2, or under 5 if that zero is sharp. The strongest peak of energy loss can lie far higher."], "caution": "The crystal's structure or ground state is in some doubt; see the notes after the results.", "structure": {"cell": {"a": 4.879}, "sites": [["Ba", "1a", 0, 0, 0], ["Nb", "1b", 0.5, 0.5, 0.5], ["S", "3c", 0, 0.5, 0.5]], "relaxed_in": "r²SCAN", "starting_structure": "a calculated one from the Open Quantum Materials Database"}, "values": {"unscreened_plasma_energy_of_free_electrons_eV": 4.06, "lowest_plasmon_eV": 1.31, "interband_onset_eV": null, "width_of_clear_window_above_plasmon_eV": 0.35, "reflectance_percent": {"450 nm": 46, "550 nm": 34, "633 nm": 24, "650 nm": 24}, "permittivity_at_633_nm": {"ε1": 8.0, "ε2": 2.5}, "interband_ε2": {"0.5 eV": 1.5, "0.75 eV": 0.4, "1 eV": 0.23, "1.25 eV": 0.25, "1.5 eV": 0.43, "2 eV": 2.2, "3 eV": 13, "5 eV": 4.4}, "colour_CIELAB": {"L*": 64, "a*": -6, "b*": -15, "C*": 16}, "sunlight_absorbed_by_an_opaque_piece_percent": 58, "daylight_through_a_10_nm_film_percent": 52, "absorption_of_a_small_sphere_in_water_um2_per_um3": {"400 to 700 nm": 9.6, "700 to 1350 nm": 17}, "mean_interband_ε2_from_800_to_2500_nm": 0.41}, "ground_state": {"method": "r²SCAN", "program": "dft", "energy_above_hull_meV_per_atom": 59, "magnetic_order": "ferromagnetic", "kind_of_order_is_decided_in_this_method": false}, "notes_on_the_results": {"notes": ["With the transitions between bands, the lowest plasmon lies at 1.31 eV, where the mean ε₁ rises through zero and ε₂, with the free electrons' part, is 0.99.", "Up to 8 eV, the mean ε₂ of the transitions between bands has local peaks of 16 at 2.7 eV and 7.6 at 6.0 eV. It is already over 1 at 0.3 eV, the lowest energy that is looked at, so no onset is given. But it falls under 1 higher up. Counting only energies below 5 eV, it stays there longest from 0.56 eV, and that stretch ends at 1.65 eV. It stays under 1 from the plasmon up to 1.65 eV, which is a clear window of 0.35 eV.", "Between 0.5 and 5 eV, a small sphere of it in water absorbs with its most prominent peak at 1.15 eV, where its cross-section for each volume is 93 μm² per μm³ and ε is −3.4 + 1.3i. The sphere's plasmon needs ε₁ near −3.5 and a small ε₂.", "The remaining notes are on the crystal's structure and ground state.", "Another structure of this formula, one from the Materials Project in space group P6_3/mmc, lies 41 meV per atom below the crystal.", "DFT often gives a metal weak moments that the real one lacks, so this one's may not be real."]}, "run_times": {"this_property": ["r²SCAN single point with independent-particle optics (5 atoms, 686 k-points, 67 bands, k·p interpolation between the k-points, spin-polarised): 51 s on 4 vCPUs (Intel Xeon)."]}}